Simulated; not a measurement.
{"formula": "Co6NiAs4", "space_group": "P-6m2", "property": "magnetic ordering temperature, exchange couplings and magnons", "method": {"name": "r²SCAN linear response, with a classical Monte Carlo", "program": "The DFT code and UppASD 6.0.2"}, "notes": ["The spins are turned slightly, with all the electrons free to relax, and the energy is mapped on E = −Σ J e·e over pairs of unit vectors, so a positive J favours parallel spins.", "The Curie–Weiss temperature is much rougher than an ordering temperature, and can have the wrong sign where couplings compete.", "A coupling's neighbours are the number of such pairs that an atom of its first site has, on average.", "An element's sites are numbered as they come in the structure.", "The remaining notes are on the crystal's structure and ground state.", "r²SCAN puts the magnetic metals Cr, Fe and Co too low in energy beside many of their compounds, so one that has been made can seem unstable, most of all where that element is among its competing phases.", "r²SCAN can give a metal moments that are too large, or that the real one lacks, and can choose the wrong order."], "caution": "Some of these results are doubtful; see the notes after them.", "values": {"curie_temperature_K": 218, "mean_field_temperature_K": 308, "curie_weiss_temperature_K": 308, "model_keeps_the_order": true, "magnon_bandwidth_meV": 316, "spin_wave_stiffness_meV_Å2": 621, "exchange_stiffness_pJ_per_m": 4.4, "mean_spins_with_what_they_induce_μB": {"Co1": 0.81}, "chief_couplings": [{"pair": "Co1–Co1", "distance_Å": 2.63, "neighbours": 2, "J_meV": 23.1}, {"pair": "Co1–Co1", "distance_Å": 3.36, "neighbours": 2, "J_meV": 3.7}, {"pair": "Co1–Co1", "distance_Å": 4.19, "neighbours": 2, "J_meV": -0.14}, {"pair": "Co1–Co1", "distance_Å": 4.27, "neighbours": 4, "J_meV": -1.4}, {"pair": "Co1–Co1", "distance_Å": 5.37, "neighbours": 4, "J_meV": 4.1}, {"pair": "Co1–Co1", "distance_Å": 5.96, "neighbours": 4, "J_meV": 1.3}, {"pair": "Co1–Co1", "distance_Å": 6.72, "neighbours": 2, "J_meV": 1.8}, {"pair": "Co1–Co1", "distance_Å": 7.61, "neighbours": 12, "J_meV": 0.4}]}, "structure": {"cell": {"a": 6.823, "c": 3.361}, "sites": [["Co", "3j", 0.538, 0.462, 0], ["Co", "3k", 0.1992, 0.8008, 0.5], ["Ni", "1a", 0, 0, 0], ["As", "1c", "1/3", "2/3", 0], ["As", "3k", 0.8254, 0.1746, 0.5]], "relaxed_in": "r²SCAN", "starting_structure": "a calculated one from the Alexandria database"}, "ground_state": {"method": "r²SCAN", "program": "dft", "energy_above_hull_meV_per_atom": 130, "magnetic_order": "ferrimagnetic"}, "notes_on_the_results": {"notes": ["In this calculation it is a metal. The moments on Co2 (0.18 μB) and Ni (0.60 μB) count as induced, and not as spins. Induced moments are by Hirshfeld's partitioning.", "All of one atom's couplings add up to: Co1 +79.6 meV. The model fades them out between 12 and 24 Å, and each sum is of the faded ones, though the chief couplings are given whole.", "In the model this order is stable against every small turn, so no spiral, canting or other order lies lower.", "Moments this small change their size as they turn, which the model leaves out, so the temperatures may be wrong by a factor of two or more.", "The magnons are from linear spin-wave theory without anisotropy. The higher magnons would be broadened by the electrons' spin flips. The model holds these small moments at a fixed size, so its magnons may be far off.", "The response is on a k-mesh of 960 points, with a smearing of 0.1 eV.", "A metal's distant couplings converge slowly. In our test on 142 metals of up to 16 atoms, by the force theorem, a k-mesh 1.5 times as fine, with the couplings faded out by 36 Å, changed the mean-field temperature by a median 1%. It changed those stiffnesses and magnon speeds that we would give as values by a median 3%, and one in ten by over 14%, and it reversed the order's stability against small turns in 9 of the metals."]}, "run_times": {"this_property": ["r²SCAN single point (11 atoms, 128 k-points, spin-polarised, light settings): 29 s on 4 vCPUs (Intel Xeon).", "r²SCAN single point with exchange couplings (11 atoms, 960 k-points, spin-polarised): 9.5 min on 16 vCPUs (Intel Xeon).", "UppASD, classical Heisenberg Monte Carlo temperature scan with the model's ground state and spin waves (3 spins and 1,881 couplings per cell, supercells of some thousands of spins): 4.0 min on 4 vCPUs (AMD EPYC).", "Together these used 2.8 vCPU-hours."]}}